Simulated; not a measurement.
{"material": "amorphous ErTaO₄ on monolayer WS₂", "family": "amorphous insulators on monolayer channels", "design": {"channel": "WS2", "host": "Ta", "guest": "Er", "share": 0.5, "nitrogen": 0}, "what": "one periodic stack of amorphous ErTaO₄ and monolayer WS₂, with two interfaces", "formula": "Er18Ta18W12H8O76S24", "method": "A stack is periodic, with one perfect trigonal prismatic sheet of 12 formula units between the two faces of a film of the insulator. The film was melted and quenched alone by the learned potential PET-MAD, with every mass set to 25 u, and four hydrogens on each face, which extra anions balance (two H₂O in an oxide). Restraints kept it within 21 Å, the anions apart, and each hydrogen on an anion near its face. That potential, with D3's dispersion, laid the sheet on the film and set the stack's height. Then r²SCAN+rVV10 relaxed its atoms for up to about eight steps at Γ, and r²SCAN at one other k-point lined up the sheet and the film's middle by the potentials at their atoms. The insulator's edges are medians over 6 cells of the glass alone, which PET-MAD quenched and r²SCAN relaxed. They are from PBE0 with 1/ε∞ of exact exchange, in one snapshot of PET-MAD's zero-point and 300 K vibrations. The sheet is cut from the 2H crystal, as r²SCAN+rVV10 relaxes that. Its edges are the free sheet's in HSE06, each moved as spin–orbit coupling moves r²SCAN's. The code is our DFT code, but for the crystal, the spin–orbit shifts and the glass's ε∞, which are VASP's.", "check_against_measurements": {"summary": "This method failed its check, against 20 barriers for holes by photoemission on MoS₂ and WS₂ of one or more layers. A change of insulator was 1.31 eV off (root mean square), where 0.5 was allowed and predicting no change gives 1.28. The values were 1.0 eV off, and the worst, one each of TiO₂ and ZnO, 2.5 eV. Three changes of channel on silica were 0.95 eV off, against 0.57. Six conduction edges by internal photoemission were from 0.4 eV too low to 1.4 eV too high. These figures are from before hydrogen was tethered to the anions in the melt. The channel's gap, which the barrier for electrons subtracts, is unchecked, as are the density, the permittivity and the bonds.", "properties": {}}, "known_limit": "Where our DFT code holds a lanthanide's 4f shell in the core, it uses pslibrary's PAW files with an added f projector. That projector was set by agreement with VASP, so a repeat in VASP isn't wholly independent.", "caveats": ["The barriers rest on the dipoles of the film's faces, which the potential and the assumed amount of hydrogen set, and the standard errors leave that out. The potential feels no long-range field, and nothing keeps a film unpolarised. So a stack's barriers are for the film's middle, between faces whose own can differ by 2 eV. An insulator that is grown on a sheet may meet it quite differently, and its screening of the sheet's gap isn't included.", "A stack has a gap if r²SCAN gives it over 0.3 eV at its one k-point. The others are averaged in, and the mean is unsound if they are the majority.", "The learned potential treated Er as Y. DFT has Er with its 4f shell in the core, so the edges leave out any 4f levels.", "By our own rule, a cell is partly crystallised if its cations' strongest Bragg peak is over half a perfect crystal's. Glassy ones have 0.15 to 0.4 of it, and some lie between.", "The hybrid's gaps of these glasses can miss those of real films by about 2 eV either way. Silica's is 9.9 eV against a measured 8.9 (Afanas'ev and Stesmans, 2000).", "The quick quench leaves defects in some films, such as molecules of water, or silicon with under four anions."], "this_stack": {"electron_barrier_ev": 1.383, "hole_barrier_ev": 2.228, "r2scan_gap_at_one_k_point_ev": 2.5}, "mean_of_all_stacks": {"electron_barrier_ev": 1.552, "hole_barrier_ev": 2.058, "percent_with_a_gap": 100.0}, "partly_crystallised": false, "strongest_bragg_peak_of_the_cations": 0.331, "closest_pair_across_without_hydrogen": {"atoms": "S–O", "angstrom": 2.91}, "hydrogens_on_no_anion": 0, "oxygens_with_two_or_more_hydrogens": 2, "quench_ps": 13.8, "structure_from_learned_potential": {"lattice_angstrom": [[10.97, 0.0, 0.0], [-5.485, 9.5, 0.0], [0.0, 0.0, 27.159]], "sites_fractional": [["W", 0.1769, 0.6632, 0.0526], ["S", 0.8442, 0.3312, 0.9952], ["S", 0.8442, 0.3306, 0.1103], ["W", 0.3446, 0.9972, 0.0516], ["S", 0.0105, 0.6632, 0.995], ["S", 0.0115, 0.6653, 0.1101], ["W", 0.1772, 0.1639, 0.0523], ["S", 0.8434, 0.8305, 0.9953], ["S", 0.8459, 0.8318, 0.1102], ["W", 0.3438, 0.4968, 0.0529], ["S", 0.0102, 0.1635, 0.995], ["S", 0.0109, 0.1643, 0.1098], ["W", 0.5109, 0.8302, 0.0528], ["S", 0.1776, 0.4971, 0.9952], ["S", 0.177, 0.4973, 0.1102], ["W", 0.5109, 0.3311, 0.0527], ["S", 0.1771, 0.9975, 0.9944], ["S", 0.1783, 0.9963, 0.108], ["W", 0.6774, 0.6637, 0.0532], ["S", 0.3441, 0.3306, 0.9952], ["S", 0.3429, 0.329, 0.1102], ["W", 0.844, 0.9974, 0.0528], ["S", 0.5109, 0.6634, 0.9956], ["S", 0.5103, 0.6639, 0.1105], ["W", 0.6777, 0.1642, 0.0526], ["S", 0.3445, 0.8292, 0.9952], ["S", 0.3434, 0.8314, 0.1097], ["W", 0.844, 0.4972, 0.053], ["S", 0.5113, 0.1648, 0.9948], ["S", 0.5101, 0.1634, 0.1094], ["W", 0.0105, 0.8299, 0.052], ["S", 0.678, 0.498, 0.9955], ["S", 0.6773, 0.4973, 0.1106], ["W", 0.0105, 0.3307, 0.0526], ["S", 0.6774, 0.997, 0.9954], ["S", 0.6775, 0.9977, 0.1102], ["O", 0.7401, 0.1856, 0.612], ["O", 0.1914, 0.5258, 0.5764], ["O", 0.9391, 0.0972, 0.638], ["O", 0.027, 0.7341, 0.5312], ["Ta", 0.8388, 0.8107, 0.305], ["Er", 0.0005, 0.3118, 0.5969], ["Ta", 0.5514, 0.357, 0.48], ["O", 0.3696, 0.5859, 0.4839], ["O", 0.6186, 0.5283, 0.6597], ["O", 0.3652, 0.3363, 0.3701], ["O", 0.6246, 0.7768, 0.4222], ["O", 0.9548, 0.5267, 0.6206], ["Er", 0.3026, 0.1909, 0.7594], ["O", 0.0078, 0.9235, 0.4579], ["O", 0.0905, 0.1813, 0.7367], ["O", 0.5951, 0.9918, 0.5373], ["Er", 0.611, 0.1259, 0.6869], ["Ta", 0.4423, 0.0279, 0.3917], ["Er", 0.0115, 0.5936, 0.3574], ["O", 0.5327, 0.2857, 0.7444], ["O", 0.0323, 0.809, 0.6645], ["O", 0.5021, 0.1427, 0.3378], ["O", 0.814, 0.2035, 0.4509], ["O", 0.4289, 0.8571, 0.3543], ["O", 0.5963, 0.848, 0.7936], ["O", 0.8464, 0.9176, 0.7316], ["O", 0.1807, 0.6892, 0.6851], ["O", 0.0498, 0.954, 0.302], ["O", 0.6132, 0.7533, 0.6301], ["Er", 0.508, 0.8137, 0.4839], ["O", 0.8767, 0.9096, 0.3716], ["O", 0.8449, 0.6627, 0.3459], ["Er", 0.9455, 0.7882, 0.7436], ["O", 0.8812, 0.1113, 0.5395], ["O", 0.7263, 0.3615, 0.6757], ["Er", 0.9608, 0.4605, 0.7012], ["O", 0.1669, 0.8384, 0.7528], ["Er", 0.2599, 0.413, 0.4246], ["O", 0.0864, 0.3653, 0.6761], ["O", 0.3132, 0.8497, 0.4924], ["Er", 0.407, 0.0267, 0.5573], ["O", 0.2086, 0.8561, 0.6004], ["O", 0.0738, 0.5429, 0.2845], ["O", 0.8339, 0.7149, 0.2458], ["O", 0.8493, 0.5585, 0.7394], ["O", 0.1787, 0.2642, 0.5732], ["O", 0.6571, 0.6227, 0.7568], ["Ta", 0.2718, 0.7185, 0.7495], ["O", 0.6409, 0.4852, 0.5358], ["O", 0.3293, 0.4989, 0.2866], ["Ta", 0.7591, 0.1821, 0.5137], ["O", 0.3479, 0.3708, 0.6985], ["O", 0.1886, 0.8388, 0.8989], ["O", 0.0899, 0.0461, 0.2001], ["Ta", 0.6295, 0.6332, 0.5829], ["O", 0.0674, 0.2146, 0.3247], ["Er", 0.1063, 0.0456, 0.378], ["O", 0.2708, 0.2004, 0.2716], ["O", 0.1245, 0.5166, 0.7606], ["O", 0.2232, 0.0288, 0.5162], ["Ta", 0.2639, 0.8985, 0.6707], ["Er", 0.0822, 0.1269, 0.5026], ["Ta", 0.9101, 0.1046, 0.7054], ["O", 0.5733, 0.4216, 0.2946], ["O", 0.4407, 0.9776, 0.6354], ["O", 0.332, 0.0379, 0.2103], ["Ta", 0.28, 0.4609, 0.5387], ["Er", 0.8199, 0.7376, 0.4241], ["Ta", 0.658, 0.4589, 0.7157], ["O", 0.6521, 0.7623, 0.5352], ["O", 0.3731, 0.3362, 0.4831], ["O", 0.9965, 0.816, 0.8222], ["Er", 0.7101, 0.371, 0.5918], ["Ta", 0.6076, 0.8726, 0.365], ["Ta", 0.142, 0.8494, 0.4782], ["O", 0.6448, 0.7658, 0.3174], ["O", 0.6908, 0.9825, 0.683], ["Ta", 0.1315, 0.416, 0.294], ["O", 0.3795, 0.6252, 0.7323], ["O", 0.2977, 0.7763, 0.817], ["O", 0.8221, 0.6815, 0.5963], ["O", 0.2519, 0.9679, 0.4079], ["O", 0.8545, 0.9753, 0.2625], ["O", 0.6604, 0.4955, 0.4327], ["O", 0.5192, 0.2157, 0.4282], ["O", 0.1272, 0.4509, 0.3679], ["Ta", 0.0073, 0.711, 0.6023], ["O", 0.0868, 0.1931, 0.4233], ["O", 0.5602, 0.9804, 0.4293], ["Ta", 0.1844, 0.8724, 0.8303], ["O", 0.0271, 0.7057, 0.4284], ["Er", 0.7213, 0.9727, 0.6006], ["O", 0.2831, 0.0628, 0.8231], ["O", 0.8372, 0.2215, 0.7263], ["Ta", 0.225, 0.4131, 0.7344], ["O", 0.4798, 0.2278, 0.6021], ["Er", 0.327, 0.2693, 0.6289], ["Er", 0.6433, 0.3643, 0.3631], ["Er", 0.6047, 0.7686, 0.7102], ["O", 0.6006, 0.2294, 0.5177], ["O", 0.063, 0.2887, 0.2393], ["O", 0.2763, 0.0751, 0.6852], ["O", 0.7327, 0.0536, 0.3491], ["O", 0.4118, 0.901, 0.7218], ["O", 0.2808, 0.3678, 0.7914], ["Ta", 0.0441, 0.1044, 0.259], ["Er", 0.9147, 0.2274, 0.3822], ["O", 0.8724, 0.3603, 0.5401], ["O", 0.1311, 0.3533, 0.4936], ["Ta", 0.3894, 0.3659, 0.3028], ["O", 0.8466, 0.385, 0.3636], ["O", 0.4338, 0.4858, 0.5843], ["H", 0.8521, 0.7518, 0.2128], ["H", 0.4159, 0.094, 0.1911], ["H", 0.1805, 0.0485, 0.197], ["H", 0.3468, 0.0878, 0.2411], ["H", 0.5155, 0.8447, 0.8098], ["H", 0.6448, 0.6201, 0.792], ["H", 0.6791, 0.9325, 0.8041], ["H", 0.2519, 0.8189, 0.9171]]}, "structure_after_r2scan": {"lattice_angstrom": [[10.97, 0.0, 0.0], [-5.485, 9.5, 0.0], [0.0, 0.0, 27.159]], "sites_fractional": [["W", 0.1932, 0.6662, 0.0524], ["S", 0.8601, 0.3333, 0.9945], ["S", 0.8601, 0.333, 0.1103], ["W", 0.3602, 0.9997, 0.0516], ["S", 0.026, 0.6654, 0.9946], ["S", 0.0268, 0.6667, 0.1101], ["W", 0.1933, 0.1666, 0.0524], ["S", 0.8599, 0.8332, 0.9945], ["S", 0.8612, 0.8334, 0.1103], ["W", 0.3602, 0.4998, 0.0526], ["S", 0.0267, 0.1666, 0.9946], ["S", 0.0268, 0.1674, 0.1101], ["W", 0.527, 0.8329, 0.0523], ["S", 0.1937, 0.4997, 0.9947], ["S", 0.1932, 0.4998, 0.1103], ["W", 0.5266, 0.3333, 0.0525], ["S", 0.1932, 0.0008, 0.9942], ["S", 0.1942, 0.9989, 0.1087], ["W", 0.6937, 0.6666, 0.0525], ["S", 0.3601, 0.3334, 0.9947], ["S", 0.3597, 0.3326, 0.1105], ["W", 0.8605, 0.0, 0.0525], ["S", 0.5269, 0.666, 0.9947], ["S", 0.527, 0.6668, 0.1103], ["W", 0.6938, 0.1665, 0.0523], ["S", 0.3599, 0.8322, 0.9943], ["S", 0.3602, 0.8335, 0.1099], ["W", 0.8599, 0.4995, 0.0525], ["S", 0.5275, 0.1674, 0.9944], ["S", 0.5264, 0.1658, 0.1098], ["W", 0.0268, 0.833, 0.0519], ["S", 0.6933, 0.4999, 0.9948], ["S", 0.6934, 0.4998, 0.1103], ["W", 0.0267, 0.3333, 0.0523], ["S", 0.694, 0.9999, 0.9947], ["S", 0.6935, 0.9996, 0.1101], ["O", 0.729, 0.1771, 0.6141], ["O", 0.1636, 0.5094, 0.5776], ["O", 0.9194, 0.0829, 0.6348], ["O", 0.024, 0.7382, 0.5281], ["Ta", 0.8488, 0.8114, 0.3043], ["Er", 0.9814, 0.2875, 0.5936], ["Ta", 0.5553, 0.368, 0.4818], ["O", 0.3503, 0.589, 0.4844], ["O", 0.6149, 0.4978, 0.6431], ["O", 0.3587, 0.3343, 0.3741], ["O", 0.6435, 0.7902, 0.4296], ["O", 0.9248, 0.5402, 0.6181], ["Er", 0.2956, 0.1923, 0.7543], ["O", 0.0104, 0.9286, 0.4551], ["O", 0.0835, 0.1746, 0.7296], ["O", 0.5789, 0.9851, 0.5412], ["Er", 0.6017, 0.1242, 0.6827], ["Ta", 0.4573, 0.0344, 0.4007], ["Er", 0.0165, 0.5944, 0.3582], ["O", 0.5247, 0.2968, 0.7416], ["O", 0.0278, 0.8237, 0.6628], ["O", 0.5247, 0.1391, 0.3451], ["O", 0.8375, 0.2356, 0.4519], ["O", 0.455, 0.8575, 0.3731], ["O", 0.5829, 0.8367, 0.8001], ["O", 0.8282, 0.9198, 0.7327], ["O", 0.1567, 0.68, 0.6834], ["O", 0.0537, 0.9553, 0.3054], ["O", 0.6068, 0.7407, 0.6388], ["Er", 0.5027, 0.8152, 0.485], ["O", 0.8708, 0.9068, 0.3721], ["O", 0.8571, 0.6672, 0.3464], ["Er", 0.9312, 0.7925, 0.7374], ["O", 0.8623, 0.0968, 0.5362], ["O", 0.7196, 0.3525, 0.6745], ["Er", 0.9477, 0.4579, 0.6954], ["O", 0.1578, 0.8409, 0.7478], ["Er", 0.2557, 0.4111, 0.4275], ["O", 0.064, 0.3526, 0.6718], ["O", 0.3156, 0.8554, 0.4906], ["Er", 0.4004, 0.0241, 0.5588], ["O", 0.199, 0.858, 0.5996], ["O", 0.0834, 0.5476, 0.2872], ["O", 0.8451, 0.7185, 0.245], ["O", 0.8387, 0.5653, 0.7311], ["O", 0.1687, 0.2576, 0.5726], ["O", 0.6369, 0.6233, 0.7421], ["Ta", 0.2454, 0.7038, 0.7482], ["O", 0.6448, 0.4918, 0.5389], ["O", 0.3356, 0.499, 0.29], ["Ta", 0.7408, 0.1699, 0.5085], ["O", 0.3425, 0.3751, 0.6936], ["O", 0.1726, 0.8535, 0.8945], ["O", 0.0985, 0.0463, 0.2031], ["Ta", 0.6207, 0.6328, 0.5862], ["O", 0.0687, 0.2173, 0.3263], ["Er", 0.1061, 0.0462, 0.3805], ["O", 0.2742, 0.1974, 0.2772], ["O", 0.1024, 0.5015, 0.7559], ["O", 0.2191, 0.0314, 0.5164], ["Ta", 0.2532, 0.8941, 0.67], ["Er", 0.0704, 0.1223, 0.5028], ["Ta", 0.8967, 0.1031, 0.7026], ["O", 0.5775, 0.4187, 0.3019], ["O", 0.4304, 0.9672, 0.6351], ["O", 0.3301, 0.0271, 0.2157], ["Ta", 0.2659, 0.4616, 0.5395], ["Er", 0.8313, 0.7368, 0.4232], ["Ta", 0.6483, 0.458, 0.7076], ["O", 0.6157, 0.7592, 0.5418], ["O", 0.3798, 0.352, 0.484], ["O", 0.9815, 0.8217, 0.8147], ["Er", 0.6996, 0.3602, 0.5913], ["Ta", 0.6377, 0.8738, 0.3684], ["Ta", 0.1461, 0.8571, 0.4769], ["O", 0.6507, 0.7608, 0.3182], ["O", 0.6792, 0.9843, 0.6803], ["Ta", 0.1382, 0.4182, 0.2963], ["O", 0.3585, 0.6159, 0.7319], ["O", 0.2598, 0.7596, 0.8156], ["O", 0.8273, 0.7366, 0.5902], ["O", 0.2617, 0.9792, 0.4092], ["O", 0.862, 0.9776, 0.2649], ["O", 0.6713, 0.5025, 0.4339], ["O", 0.5203, 0.2266, 0.4305], ["O", 0.131, 0.4533, 0.3702], ["Ta", 0.9925, 0.7257, 0.599], ["O", 0.0844, 0.1927, 0.4242], ["O", 0.5851, 0.0209, 0.4464], ["Ta", 0.1678, 0.8758, 0.8252], ["O", 0.0321, 0.7131, 0.4263], ["Er", 0.7037, 0.9602, 0.6001], ["O", 0.278, 0.0653, 0.8159], ["O", 0.8267, 0.2199, 0.7244], ["Ta", 0.2093, 0.4045, 0.7295], ["O", 0.4715, 0.217, 0.6027], ["Er", 0.3283, 0.2754, 0.625], ["Er", 0.6504, 0.3612, 0.3671], ["Er", 0.5795, 0.7864, 0.7143], ["O", 0.5917, 0.2302, 0.5187], ["O", 0.074, 0.2921, 0.2409], ["O", 0.2812, 0.077, 0.684], ["O", 0.7431, 0.06, 0.3544], ["O", 0.4028, 0.8768, 0.7204], ["O", 0.2624, 0.3576, 0.7865], ["Ta", 0.0519, 0.1085, 0.2606], ["Er", 0.9226, 0.2372, 0.3842], ["O", 0.8543, 0.3402, 0.5418], ["O", 0.124, 0.3448, 0.4941], ["Ta", 0.3929, 0.3647, 0.3076], ["O", 0.8537, 0.3895, 0.3642], ["O", 0.4204, 0.4846, 0.5834], ["H", 0.8731, 0.7526, 0.2118], ["H", 0.4161, 0.0751, 0.1969], ["H", 0.1841, 0.0397, 0.199], ["H", 0.3465, 0.0829, 0.2452], ["H", 0.5055, 0.8301, 0.8195], ["H", 0.6118, 0.6063, 0.7765], ["H", 0.6694, 0.8952, 0.8178], ["H", 0.2199, 0.8162, 0.9139]]}, "definitions": "The barrier for holes is the channel's valence edge less the insulator's, and that for electrons is the insulator's conduction edge less the channel's. By our own rule, the glass's valence edge passes over one filled level for every 20 anions, which in oxides usually puts it 0.2 to 0.7 eV under the highest, and with nitrogen can put it further. Its conduction edge passes over up to as many empty levels that are spread over fewer than ten atoms.", "run_times": ["r²SCAN and HSE06 on the channel in our DFT code, 2 runs (3 to 12 atoms): 22 to 28 s each on 16 vCPUs (AMD EPYC, Intel Xeon).", "melt, quench and vibrations of the glass with PET-MAD, 6 runs (96 atoms): 819 to 1,031 s each on 4 vCPUs (Intel Xeon).", "r²SCAN relaxation of the glass in our DFT code, 6 runs (96 atoms): 144 to 791 s each on 16 vCPUs (AMD EPYC, Intel Xeon).", "levels of the glass in our DFT code, once with HSE06 and twice with dielectric-dependent PBE0, 6 runs (96 atoms): 209 to 1,172 s each on 16 vCPUs (AMD EPYC, Intel Xeon).", "melt and quench of the film with PET-MAD, 16 runs (120 atoms): 681 to 2,093 s each on 4 vCPUs (AMD EPYC, Intel Xeon).", "relaxation of the sheet on the film with PET-MAD and D3, 16 runs (156 atoms): 253 to 636 s each on 4 vCPUs (AMD EPYC, Intel Xeon).", "r²SCAN+rVV10 relaxation of the stack in our DFT code, 16 runs (156 atoms): 68 to 209 s each on 16 vCPUs (AMD EPYC, Intel Xeon)."]}